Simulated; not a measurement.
{"material": "Sn(100) on Ta₂C(01−11) (anti-CdI₂ structure)", "family": "metal films on conducting carbides and nitrides", "design": {"metal": "Sn(100)", "substrate": "Ta2C(01-11)"}, "interface": "Sn(100) on Ta₂C(01−11) (anti-CdI₂ structure)", "metal_structure": "β-tin", "model": "A clean film on a clean face, at 0 K. It is strained to a common cell with at least six of its atoms to a layer, and never to a smaller one or a multiple of that, even where the two lattices match, so it usually meets the face at many different sites. The work of adhesion is the work to part them, or twice the metal's surface energy if that is less. The contact angle follows from it by the Young–Dupré equation.", "method": "r²SCAN+rVV10 with PAW at 450 eV, in the DFT code. The learned potential PET-MAD searched for the face's reconstruction and the film's placing, and DFT relaxed the lowest that it found, with the ceramic's lower half held and the film's outer layers rigid. There is no dipole correction. Each material's crystal and surface energy, and an insulator's band edges, were calculated once beforehand, and aren't among this design's timed runs.", "check_against_measurements": {"summary": "The work of adhesion was compared with published wetting, mostly read at second hand (Samsonov 1980, Xiao 1996, Nicholas 1998, Frage 2002, and others). Nearly all is of liquid drops, whose works were divided by 0.78, the median ratio of the liquids' measured tensions to the calculated surface energies. Only six pairs on these crystals were scored, too few for a verdict. Changes between Ag, Cu, Co and Ni on TiN were 0.89 J/m² off, against 1.68 for predicting none. The one change of substrate was 2.7 J/m² off, against a single doubtful angle for Co on ZrN, so the least change is supported only for a change of metal. On TiN and TiC, Ag, Cu, Co and Sn came out 0.5 to 1.2 J/m² too high. Pairs that reacted in the laboratory or were disputed were left out, though some are allowed here, such as Co on TiC. The angle was not scored, and the height is unchecked. Those six are all on the rock salt structure. Two that were found later, Cu on Mo₂C and Ag on Ti₂SnC, were missed by 0.1 and 0.2 J/m². The second was calculated to wet fully, so its value is just twice silver's surface energy. The other structures are unchecked, as are films of Sb, Bi and compounds.", "properties": {"work of adhesion": {"bar": "missed, with an error in a change of 1.30 J/m² where at most 0.45 was allowed, on 4 independent changes where 8 were needed", "least_change_taken_as_resolved": "1.5 J/m²"}}}, "known_limit": "The work to part is the strained film's, while the metal's surface energy is the unstrained one. The contact angle, the cap on the work of adhesion and any interface energy therefore mix the two, and may be biased where the strain changes the film's area by over 5%, as it does in this cell. The size of that bias wasn't calculated.", "caution": "Some of these results are doubtful; see the notes after them.", "work_of_adhesion_J_per_m2": 1.19, "work_to_part_J_per_m2": 2.33, "work_to_part_before_sides_relax_J_per_m2": 2.76, "work_to_part_by_PET_MAD_J_per_m2": 1.95, "given_back_as_sides_relax_J_per_m2": {"film": 0.27, "ceramic": 0.16}, "contact_angle_degrees": 0, "metal_surface_energy_J_per_m2": 0.59, "ceramic_surface_energy_mean_of_both_faces_J_per_m2": 3.0, "first_layer_above_highest_ceramic_atom_angstrom": 2.46, "first_layer_to_nearest_ceramic_atom": {"Sn–Ta": {"least_angstrom": 2.92, "mean_angstrom": 3.04, "film_atoms": 12, "film_atoms_near_the_least": 12, "near_means_within_angstrom": 0.35}, "Sn–C": {"least_angstrom": 3.23, "mean_angstrom": 3.43, "film_atoms": 12, "film_atoms_near_the_least": 7, "near_means_within_angstrom": 0.35}}, "in_the_top_angstrom_of_a_cell_of_the_bare_face": "1 C and 2 Ta", "area_angstrom2": 104.6, "film_principal_strains": [0.0031, -0.0614], "angle_as_laid_between_film_shortest_in_plane_bond_and_face_shortest_repeat_degrees": 60.0, "k_mesh": [4, 2, 1], "crystals": ["Ta₂C is indexed in P-3m1, with a = 3.103 Å, c = 4.933 Å, as DFT relaxed it. It started from the Crystallography Open Database's entry 8101059, which PET-MAD relaxed first."], "structure_relaxed_by_PET_MAD": {"cell_angstrom": [[1.551, 5.617, 0.0], [-17.066, 5.617, 0.0], [0.0, 0.0, 29.943]], "elements": ["Ta", "Ta", "Ta", "Ta", "Ta", "Ta", "C", "C", "C", "C", "C", "C", "Ta", "Ta", "Ta", "Ta", "Ta", "Ta", "Ta", "Ta", "Ta", "Ta", "Ta", "Ta", "C", "C", "C", "C", "C", "C", "Ta", "Ta", "Ta", "Ta", "Ta", "Ta", "Ta", "Ta", "Ta", "Ta", "Ta", "Ta", "C", "C", "C", "C", "C", "C", "Ta", "Ta", "Ta", "Ta", "Ta", "Ta", "Ta", "Ta", "Ta", "Ta", "Ta", "Ta", "C", "C", "C", "C", "C", "C", "Ta", "Ta", "Ta", "Ta", "Ta", "Ta", "Sn", "Sn", "Sn", "Sn", "Sn", "Sn", "Sn", "Sn", "Sn", "Sn", "Sn", "Sn", "Sn", "Sn", "Sn", "Sn", "Sn", "Sn", "Sn", "Sn", "Sn", "Sn", "Sn", "Sn", "Sn", "Sn", "Sn", "Sn", "Sn", "Sn", "Sn", "Sn", "Sn", "Sn", "Sn", "Sn", "Sn", "Sn", "Sn", "Sn", "Sn", "Sn", "Sn", "Sn", "Sn", "Sn", "Sn", "Sn"], "positions_angstrom": [[-12.411, 6.671, 5.564], [-9.308, 6.671, 5.564], [-6.205, 6.671, 5.564], [-3.102, 6.671, 5.564], [-15.514, 6.671, 5.564], [-1.551, 1.054, 5.564], [-13.962, 8.163, 5.5], [-10.86, 8.163, 5.5], [-7.757, 8.163, 5.5], [-6.205, 2.546, 5.5], [0.0, 2.546, 5.5], [-3.103, 2.546, 5.5], [-12.411, 9.642, 5.847], [-10.86, 4.025, 5.847], [-7.757, 4.025, 5.847], [-4.654, 4.025, 5.847], [-15.514, 9.642, 5.847], [-1.551, 4.025, 5.847], [-13.963, 7.942, 7.819], [-10.86, 7.942, 7.819], [-7.757, 7.942, 7.819], [-6.206, 2.325, 7.819], [-0.0, 2.325, 7.819], [-3.103, 2.325, 7.819], [-12.411, 9.474, 7.987], [-10.86, 3.856, 7.987], [-7.757, 3.856, 7.987], [-4.654, 3.856, 7.987], [-15.514, 9.474, 7.987], [-1.551, 3.856, 7.987], [-15.514, 5.385, 8.174], [-12.411, 5.385, 8.174], [-9.308, 5.385, 8.174], [-6.206, 5.385, 8.174], [0.0, 5.385, 8.174], [-3.103, 5.385, 8.174], [-12.412, 9.241, 10.189], [-10.864, 3.623, 10.188], [-7.759, 3.621, 10.184], [-4.654, 3.621, 10.189], [-15.516, 9.241, 10.186], [-1.553, 3.622, 10.191], [-15.516, 5.159, 10.371], [-12.414, 5.154, 10.386], [-9.312, 5.155, 10.375], [-6.206, 5.155, 10.372], [-0.002, 5.155, 10.38], [-3.104, 5.152, 10.385], [-13.964, 6.683, 10.504], [-10.866, 6.68, 10.51], [-7.762, 6.681, 10.501], [-4.655, 6.68, 10.505], [-0.006, 1.066, 10.502], [-3.108, 1.061, 10.511], [-13.967, 10.645, 12.529], [-12.421, 5.01, 12.564], [-9.312, 5.011, 12.537], [-6.211, 5.018, 12.535], [0.001, 5.013, 12.551], [-3.11, 5.007, 12.56], [-13.969, 6.486, 12.711], [-10.868, 6.473, 12.717], [-7.762, 6.477, 12.71], [-4.659, 6.478, 12.713], [-0.004, 0.87, 12.714], [-1.554, 6.471, 12.722], [-12.419, 7.944, 12.915], [-9.319, 7.934, 12.907], [-6.212, 7.94, 12.894], [-4.658, 2.32, 12.913], [-15.52, 7.955, 12.896], [-1.56, 2.319, 12.908], [0.048, 6.413, 15.665], [-1.569, 9.149, 15.229], [-4.688, 9.21, 15.133], [-7.748, 12.006, 15.596], [-10.882, 12.051, 15.565], [-13.943, 12.16, 15.619], [-3.104, 6.436, 15.578], [-6.173, 6.466, 15.609], [-7.79, 9.152, 15.146], [-10.876, 9.134, 15.245], [-13.986, 9.26, 15.134], [-17.113, 9.164, 15.208], [0.361, 5.453, 18.673], [-2.613, 6.346, 18.552], [-5.629, 7.06, 18.724], [-8.195, 8.454, 18.053], [-11.065, 9.14, 18.542], [-13.971, 9.779, 18.098], [0.812, 8.374, 18.417], [-2.028, 9.203, 18.411], [-4.9, 9.855, 18.112], [-7.61, 11.285, 18.643], [-10.584, 12.032, 18.518], [-13.517, 12.73, 18.625], [0.031, 8.519, 21.51], [-2.813, 9.455, 21.51], [-5.657, 10.391, 21.51], [-8.502, 11.328, 21.51], [-11.346, 12.264, 21.51], [-14.19, 13.2, 21.51], [-1.456, 5.944, 21.51], [-4.3, 6.881, 21.51], [-7.144, 7.817, 21.51], [-9.988, 8.753, 21.51], [-12.833, 9.689, 21.51], [-15.677, 10.625, 21.51], [0.678, 5.242, 24.443], [-2.167, 6.178, 24.443], [-5.011, 7.115, 24.443], [-7.855, 8.051, 24.443], [-10.699, 8.987, 24.443], [-13.544, 9.923, 24.443], [0.742, 8.285, 24.443], [-2.102, 9.221, 24.443], [-4.946, 10.157, 24.443], [-7.79, 11.094, 24.443], [-10.635, 12.03, 24.443], [-13.479, 12.966, 24.443]]}, "structure_relaxed_by_DFT": {"cell_angstrom": [[1.551, 5.617, 0.0], [-17.066, 5.617, 0.0], [0.0, 0.0, 29.943]], "elements": ["Ta", "Ta", "Ta", "Ta", "Ta", "Ta", "C", "C", "C", "C", "C", "C", "Ta", "Ta", "Ta", "Ta", "Ta", "Ta", "Ta", "Ta", "Ta", "Ta", "Ta", "Ta", "C", "C", "C", "C", "C", "C", "Ta", "Ta", "Ta", "Ta", "Ta", "Ta", "Ta", "Ta", "Ta", "Ta", "Ta", "Ta", "C", "C", "C", "C", "C", "C", "Ta", "Ta", "Ta", "Ta", "Ta", "Ta", "Ta", "Ta", "Ta", "Ta", "Ta", "Ta", "C", "C", "C", "C", "C", "C", "Ta", "Ta", "Ta", "Ta", "Ta", "Ta", "Sn", "Sn", "Sn", "Sn", "Sn", "Sn", "Sn", "Sn", "Sn", "Sn", "Sn", "Sn", "Sn", "Sn", "Sn", "Sn", "Sn", "Sn", "Sn", "Sn", "Sn", "Sn", "Sn", "Sn", "Sn", "Sn", "Sn", "Sn", "Sn", "Sn", "Sn", "Sn", "Sn", "Sn", "Sn", "Sn", "Sn", "Sn", "Sn", "Sn", "Sn", "Sn", "Sn", "Sn", "Sn", "Sn", "Sn", "Sn"], "positions_angstrom": [[-12.411, 6.671, 5.564], [-9.308, 6.671, 5.564], [-6.205, 6.671, 5.564], [-3.102, 6.671, 5.564], [-15.514, 6.671, 5.564], [-1.551, 1.054, 5.564], [-13.962, 8.163, 5.5], [-10.86, 8.163, 5.5], [-7.757, 8.163, 5.5], [-6.205, 2.546, 5.5], [0.0, 2.546, 5.5], [-3.103, 2.546, 5.5], [-12.411, 9.642, 5.847], [-10.86, 4.025, 5.847], [-7.757, 4.025, 5.847], [-4.654, 4.025, 5.847], [-15.514, 9.642, 5.847], [-1.551, 4.025, 5.847], [-13.963, 7.942, 7.819], [-10.86, 7.942, 7.819], [-7.757, 7.942, 7.819], [-6.206, 2.325, 7.819], [-0.0, 2.325, 7.819], [-3.103, 2.325, 7.819], [-12.411, 9.474, 7.987], [-10.86, 3.856, 7.987], [-7.757, 3.856, 7.987], [-4.654, 3.856, 7.987], [-15.514, 9.474, 7.987], [-1.551, 3.856, 7.987], [-15.514, 5.385, 8.174], [-12.411, 5.385, 8.174], [-9.308, 5.385, 8.174], [-6.206, 5.385, 8.174], [0.0, 5.385, 8.174], [-3.103, 5.385, 8.174], [-12.417, 9.248, 10.174], [-10.866, 3.628, 10.172], [-7.761, 3.628, 10.167], [-4.658, 3.627, 10.17], [-15.517, 9.248, 10.17], [-1.556, 3.629, 10.171], [-15.52, 5.167, 10.356], [-12.419, 5.164, 10.361], [-9.317, 5.162, 10.358], [-6.212, 5.162, 10.353], [-0.006, 5.166, 10.356], [-3.108, 5.163, 10.357], [-13.97, 6.704, 10.493], [-10.87, 6.7, 10.497], [-7.768, 6.7, 10.492], [-4.66, 6.698, 10.492], [-0.009, 1.088, 10.493], [-3.112, 1.084, 10.496], [-13.974, 10.646, 12.507], [-12.426, 5.014, 12.515], [-9.32, 5.007, 12.508], [-6.214, 5.012, 12.5], [-0.008, 5.015, 12.5], [-3.112, 5.011, 12.513], [-13.978, 6.487, 12.692], [-10.881, 6.47, 12.695], [-7.77, 6.466, 12.692], [-4.666, 6.47, 12.696], [-0.015, 0.865, 12.696], [-1.564, 6.47, 12.7], [-12.428, 7.955, 12.873], [-9.331, 7.934, 12.867], [-6.221, 7.939, 12.848], [-4.672, 2.329, 12.862], [-15.535, 7.965, 12.858], [-1.573, 2.326, 12.874], [0.034, 6.388, 15.65], [-1.608, 9.159, 15.113], [-4.718, 9.16, 15.088], [-7.793, 11.945, 15.528], [-10.884, 12.031, 15.533], [-13.954, 12.138, 15.558], [-3.102, 6.414, 15.549], [-6.208, 6.408, 15.597], [-7.79, 9.098, 15.059], [-10.888, 9.14, 15.14], [-14.001, 9.234, 15.106], [-17.132, 9.155, 15.111], [0.383, 5.458, 18.564], [-2.601, 6.341, 18.509], [-5.627, 7.029, 18.594], [-8.114, 8.552, 17.987], [-11.008, 9.143, 18.309], [-13.944, 9.74, 18.163], [0.709, 8.423, 18.286], [-2.131, 9.233, 18.219], [-5.044, 9.896, 18.19], [-7.746, 11.438, 18.456], [-10.716, 12.082, 18.458], [-13.659, 12.72, 18.462], [0.077, 8.496, 21.39], [-2.767, 9.432, 21.39], [-5.611, 10.368, 21.39], [-8.455, 11.304, 21.39], [-11.3, 12.24, 21.39], [-14.144, 13.176, 21.39], [-1.409, 5.921, 21.39], [-4.254, 6.857, 21.39], [-7.098, 7.793, 21.39], [-9.942, 8.73, 21.39], [-12.786, 9.666, 21.39], [-15.631, 10.602, 21.39], [0.724, 5.219, 24.324], [-2.12, 6.155, 24.324], [-4.965, 7.091, 24.324], [-7.809, 8.028, 24.324], [-10.653, 8.964, 24.324], [-13.497, 9.9, 24.324], [0.788, 8.262, 24.324], [-2.056, 9.198, 24.324], [-4.9, 10.134, 24.324], [-7.744, 11.07, 24.324], [-10.588, 12.006, 24.324], [-13.433, 12.942, 24.324]]}, "work_of_adhesion_is_capped": "The calculated work to part is larger than the metal's own work of cohesion, so the work of adhesion is the latter. The work to part is the interface's, and a margin of under about 0.1 J/m² doesn't settle which would break first.", "notes_on_the_results": {"warnings": ["The first layer's atoms have moved sideways against one another by 1.4 Å in rms, so that layer has turned or rearranged under the rest of the film, and the results are for that structure. In PET-MAD this placing takes 1.95 J/m² to part, against a median of 1.83 for all 16."]}, "run_times": ["search of a film's placings with PET-MAD (120 atoms): 91 s on 16 vCPUs (AMD EPYC).", "r²SCAN+rVV10 relaxation of a slab, 5 runs (48 to 120 atoms): 63 to 758 s each on 16 vCPUs (AMD EPYC, Intel Xeon)."]}